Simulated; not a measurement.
{"material": "amorphous SiO₂/largely crystalline HfO₂ with an oxide layer of 50% Ba and 50% In", "family": "dipole layers between amorphous silica and largely crystalline hafnia", "design": {"dopant": "In", "codopant": "Ba", "share": 50}, "added_cations_1e14_per_cm2": {"Ba": 3.63, "In": 3.63}, "method": "Learned potentials made this structure. NEP89 quenched the two films, and PET-MAD relaxed them, and then, with every mass set to 25 u, melted the middle of the stack at 5000 K, held it at 3200 K for 4.5 ps, cooled it to 1400 K in 9 ps and then to 100 K, and relaxed it. r²SCAN at 500 eV (PAW, Γ point, dipole correction) then relaxed it for up to 12 steps, towards 0.12 eV/Å. Atoms tagged 0 stayed where the potentials put them, and those tagged 2 moved as one body. The undoped stacks' and crystalline oxides' values were calculated beforehand in the DFT code, with the same PAW files. A threshold shift is the vacuum step of a blank, which is the same stack with a layer of HfO₂, less this stack's.", "check_against_measurements": "This method missed its check: for six elements, differences between mean shifts were 0.32 V off, where 0.25 was allowed and predicting no change gives 0.44. That supports a large change's direction, and not its size. The other quantities are unchecked. No measured shift was compared for Ba. No measured shift was compared for In.", "limits": "There is no silicon channel, gate metal or fixed charge, and the layer was put at the interface by hand. The potentials have no explicit long-range electrostatics. PET-MAD's energies favour large dipoles more than r²SCAN's do, so it probably exaggerates differences between layers. The slab's free faces can set its gap. The melt's height is fixed by an assumed volume for each oxide, which the added thickness mostly repeats.", "note": "This is one small glass. Its step scatters from glass to glass by 0.6 to 1.2 V, depending on the layer, so only the mean of many is a prediction. A state's shares are as the DFT code divides it among the atoms, and another division would give other shares.", "zero_of_the_shifts": "The blank only adds HfO₂ to HfO₂, which should shift nothing, yet its vacuum step lies 0.26 ± 0.05 V from that of the stack with no layer, for an unknown cause. So the zero of these shifts is unsure by about that much, and those from the blank were mostly more negative than the measured ones.", "threshold_shift_of_all_cells_V": {"mean": -0.942, "standard_error": 0.076, "cells": 127, "mean_from_the_stack_with_no_layer": -0.672}, "r2SCAN": {"vacuum_step_hafnia_less_silica_eV": -0.472, "slab_gap_eV": 2.774, "highest_filled_state_shares": {"Si": 0.0, "O": 0.94, "Hf": 0.04, "In": 0.0, "Ba": 0.01}, "lowest_empty_state_shares": {"Si": 0.04, "O": 0.56, "Hf": 0.04, "In": 0.34, "Ba": 0.04}, "threshold_shift_V": -1.072, "largest_force_left_eV_per_angstrom": 0.323, "dopants": {"Ba": {"effective_coordination_number": 5.36, "oxygen_bond_angstrom": 2.723, "share_of_its_oxygens_on_Si": 0.43, "share_of_its_oxygens_on_Hf": 0.52}, "In": {"effective_coordination_number": 4.38, "oxygen_bond_angstrom": 2.109, "share_of_its_oxygens_on_Si": 0.38, "share_of_its_oxygens_on_Hf": 0.56}}, "Si_O_Si_bridges": 44, "oxygens_on_one_Si": 8, "O_O_bonds": 0}, "structure_from_the_learned_potentials": {"cell_angstrom": [10.5, 10.5, 29.0], "elements": "Si O Si Si Si O O O O Si O O Si O O O O O Si O O Si O O Si Si O Si O Si O O O O Si O O Si O Si O O O Si Si O Si Si Si O Si O O O Si O O O O O O O O Si O O O O O Si O O Hf O Hf O O O O O O Hf O O O Hf Hf O Hf O O Hf Hf Hf O O Hf O Hf O O Hf Hf Hf O Hf O O O Hf O O Hf Hf Hf O O O O O O Hf O O Hf O O O O O O O O O O Hf O O Hf Hf O O O O O In O In Ba Ba In O O Ba Ba O O In O O O O", "tags": "000010011100010000011100110110011101101110000110110000111001101111001000221212122212212122222111211121122122221122122121122111222221111112111111111111111111111111", "positions_angstrom": [[8.664, 9.329, 6.149], [10.185, 8.838, 6.088], [7.684, 6.596, 6.002], [7.259, 2.282, 8.428], [7.94, 8.83, 11.556], [2.057, 10.131, 6.07], [5.978, 1.662, 7.634], [2.57, 5.411, 10.914], [3.72, 5.672, 14.042], [2.752, 2.349, 9.036], [9.453, 3.037, 5.155], [3.985, 9.291, 7.545], [4.941, 5.082, 6.175], [10.307, 10.368, 9.494], [10.035, 4.465, 7.404], [1.264, 8.725, 8.134], [8.048, 9.364, 7.669], [1.68, 3.224, 8.201], [7.469, 8.053, 8.469], [3.804, 9.953, 12.697], [3.546, 7.271, 9.226], [3.604, 9.181, 11.334], [6.226, 5.941, 5.659], [8.746, 0.332, 5.539], [5.222, 4.367, 9.119], [3.765, 6.401, 10.575], [8.416, 2.32, 7.313], [9.185, 0.75, 10.294], [4.103, 3.214, 9.307], [5.539, 1.998, 6.088], [4.389, 0.881, 5.818], [0.3, 6.035, 12.256], [0.275, 8.022, 10.611], [7.852, 1.289, 9.551], [3.386, 0.126, 6.86], [2.131, 1.922, 10.464], [0.331, 4.946, 9.8], [2.026, 5.938, 6.023], [8.598, 10.302, 11.474], [4.132, 4.907, 15.436], [6.706, 3.68, 9.083], [6.88, 1.986, 5.166], [7.811, 8.13, 5.401], [4.512, 8.522, 8.847], [0.859, 4.606, 8.318], [9.978, 2.042, 10.824], [0.94, 2.107, 11.568], [1.22, 8.806, 6.512], [1.042, 5.039, 11.24], [5.096, 5.441, 10.387], [9.922, 4.499, 5.775], [8.8, 5.603, 5.38], [1.813, 5.718, 7.624], [5.887, 7.891, 8.328], [0.057, 7.643, 12.186], [1.013, 3.673, 12.07], [6.596, 8.799, 12.419], [4.932, 5.23, 7.779], [3.539, 5.602, 5.557], [2.224, 9.556, 10.539], [1.08, 2.008, 20.159], [0.9, 5.006, 5.259], [4.73, 9.441, 10.162], [0.912, 9.179, 9.652], [7.825, 8.162, 10.058], [8.96, 7.889, 12.46], [4.967, 3.49, 5.864], [1.839, 7.519, 5.77], [3.806, 7.554, 11.726], [8.409, 1.913, 5.742], [7.998, 6.759, 7.617], [3.024, 1.074, 8.103], [6.322, 5.22, 22.319], [7.434, 3.47, 22.028], [4.555, 8.004, 16.83], [10.155, 10.468, 21.831], [4.771, 0.737, 14.993], [7.764, 1.721, 23.842], [9.667, 0.896, 16.009], [4.956, 1.718, 23.794], [10.154, 3.463, 21.827], [3.658, 10.467, 23.417], [7.956, 6.472, 17.308], [2.186, 10.467, 22.025], [7.436, 10.472, 22.029], [5.132, 10.39, 19.527], [1.07, 1.717, 22.308], [6.14, 5.38, 20.26], [1.072, 8.717, 22.31], [2.514, 8.718, 23.84], [2.513, 1.72, 23.834], [8.91, 3.467, 23.415], [1.072, 5.216, 22.309], [10.162, 3.59, 19.488], [6.333, 3.908, 18.045], [9.085, 1.842, 19.442], [6.323, 8.722, 22.317], [1.241, 3.552, 18.05], [10.396, 6.929, 19.757], [9.172, 3.616, 17.496], [4.906, 10.47, 21.834], [7.381, 6.705, 19.191], [4.339, 6.606, 19.825], [8.909, 10.47, 23.417], [7.766, 5.218, 23.845], [2.306, 1.853, 18.595], [10.208, 1.718, 23.787], [4.956, 5.219, 23.793], [2.184, 6.967, 22.027], [6.32, 1.721, 22.318], [7.712, 10.467, 18.29], [3.62, 5.942, 16.615], [3.658, 6.966, 23.419], [3.656, 3.467, 23.418], [1.833, 9.245, 18.438], [10.153, 6.966, 21.827], [4.956, 8.717, 23.79], [4.278, 2.149, 18.32], [2.513, 5.217, 23.839], [0.675, 7.297, 17.93], [6.03, 1.643, 20.196], [8.912, 6.968, 23.418], [7.766, 8.724, 23.844], [10.384, 9.97, 18.416], [5.279, 3.506, 19.577], [5.562, 6.878, 18.256], [4.905, 6.968, 21.834], [10.208, 5.216, 23.784], [4.905, 3.468, 21.835], [2.185, 3.469, 22.022], [10.208, 8.713, 23.786], [0.955, 5.619, 15.532], [2.729, 8.454, 15.981], [5.977, 8.647, 20.201], [3.683, 4.809, 19.448], [9.075, 10.305, 19.757], [0.927, 5.233, 20.156], [7.434, 6.971, 22.034], [8.519, 1.632, 17.322], [7.588, 4.616, 16.514], [1.938, 0.488, 17.29], [8.707, 8.171, 19.643], [3.1, 0.004, 19.523], [1.015, 8.599, 20.249], [5.734, 8.097, 15.2], [1.754, 5.488, 17.451], [8.365, 4.918, 14.746], [5.491, 9.72, 13.922], [6.556, 6.143, 13.401], [2.165, 0.246, 14.711], [2.145, 6.964, 14.563], [3.545, 3.416, 15.703], [0.938, 1.277, 12.885], [10.414, 3.427, 14.694], [9.173, 8.67, 16.447], [5.753, 4.84, 15.47], [8.926, 5.408, 19.628], [5.156, 2.222, 16.328], [4.994, 9.726, 17.662], [0.993, 8.26, 13.349], [3.207, 7.762, 18.699], [7.178, 2.418, 16.087]]}, "structure_after_r2SCAN": {"cell_angstrom": [10.5, 10.5, 29.0], "elements": "Si O Si Si Si O O O O Si O O Si O O O O O Si O O Si O O Si Si O Si O Si O O O O Si O O Si O Si O O O Si Si O Si Si Si O Si O O O Si O O O O O O O O Si O O O O O Si O O Hf O Hf O O O O O O Hf O O O Hf Hf O Hf O O Hf Hf Hf O O Hf O Hf O O Hf Hf Hf O Hf O O O Hf O O Hf Hf Hf O O O O O O Hf O O Hf O O O O O O O O O O Hf O O Hf Hf O O O O O In O In Ba Ba In O O Ba Ba O O In O O O O", "tags": "000010011100010000011100110110011101101110000110110000111001101111001000221212122212212122222111211121122122221122122121122111222221111112111111111111111111111111", "positions_angstrom": [[8.664, 9.329, 6.149], [10.185, 8.838, 6.088], [7.684, 6.596, 6.002], [7.259, 2.282, 8.428], [7.986, 8.818, 11.535], [2.057, 10.131, 6.07], [5.978, 1.662, 7.634], [2.574, 5.376, 10.85], [3.701, 5.664, 13.897], [2.753, 2.35, 9.036], [9.453, 3.037, 5.155], [3.985, 9.291, 7.545], [4.941, 5.082, 6.175], [10.292, 10.368, 9.452], [10.035, 4.465, 7.404], [1.264, 8.725, 8.134], [8.048, 9.364, 7.669], [1.68, 3.224, 8.201], [7.469, 8.053, 8.469], [3.767, 9.94, 12.633], [3.545, 7.266, 9.196], [3.584, 9.175, 11.28], [6.226, 5.941, 5.659], [8.746, 0.332, 5.539], [5.223, 4.366, 9.117], [3.755, 6.394, 10.546], [8.416, 2.32, 7.313], [9.184, 0.754, 10.269], [4.112, 3.206, 9.297], [5.539, 1.998, 6.088], [4.389, 0.881, 5.818], [0.355, 6.051, 12.256], [0.308, 8.054, 10.648], [7.829, 1.273, 9.545], [3.386, 0.126, 6.86], [2.126, 1.935, 10.458], [0.318, 4.958, 9.793], [2.026, 5.938, 6.023], [8.635, 10.293, 11.454], [4.118, 4.876, 15.278], [6.711, 3.683, 9.08], [6.88, 1.986, 5.166], [7.811, 8.13, 5.401], [4.512, 8.522, 8.847], [0.859, 4.606, 8.318], [9.971, 2.074, 10.73], [0.902, 2.128, 11.53], [1.22, 8.806, 6.512], [1.05, 5.04, 11.228], [5.099, 5.444, 10.374], [9.922, 4.499, 5.775], [8.8, 5.603, 5.38], [1.813, 5.718, 7.624], [5.887, 7.891, 8.328], [0.094, 7.65, 12.218], [1.014, 3.676, 12.054], [6.614, 8.774, 12.342], [4.932, 5.23, 7.779], [3.539, 5.602, 5.557], [2.232, 9.595, 10.473], [1.173, 2.053, 20.063], [0.9, 5.006, 5.259], [4.737, 9.446, 10.145], [0.902, 9.194, 9.642], [7.876, 8.142, 10.039], [8.989, 7.882, 12.464], [4.967, 3.49, 5.864], [1.839, 7.519, 5.77], [3.767, 7.554, 11.678], [8.409, 1.913, 5.742], [7.998, 6.759, 7.617], [3.024, 1.074, 8.103], [6.297, 5.331, 22.202], [7.409, 3.581, 21.911], [4.602, 8.196, 16.718], [10.13, 10.578, 21.714], [4.661, 0.819, 14.634], [7.739, 1.832, 23.725], [9.165, 0.282, 15.726], [4.93, 1.828, 23.677], [10.129, 3.574, 21.709], [3.633, 10.578, 23.3], [8.025, 6.112, 16.69], [2.161, 10.577, 21.908], [7.41, 10.583, 21.912], [5.352, 10.516, 19.32], [1.045, 1.828, 22.19], [6.166, 5.546, 20.142], [1.047, 8.828, 22.193], [2.489, 8.829, 23.723], [2.488, 1.831, 23.716], [8.885, 3.578, 23.298], [1.047, 5.327, 22.192], [10.24, 3.456, 19.307], [6.606, 4.268, 18.069], [9.277, 1.637, 19.245], [6.298, 8.832, 22.2], [1.286, 3.564, 17.936], [10.365, 6.911, 19.645], [9.212, 3.192, 17.112], [4.881, 10.581, 21.717], [7.484, 6.19, 18.574], [4.598, 6.972, 19.692], [8.884, 10.58, 23.3], [7.741, 5.329, 23.727], [2.388, 1.856, 18.504], [10.183, 1.829, 23.67], [4.931, 5.33, 23.676], [2.159, 7.078, 21.909], [6.295, 1.831, 22.201], [7.489, 10.444, 18.631], [3.78, 6.04, 16.416], [3.633, 7.077, 23.301], [3.631, 3.578, 23.3], [1.798, 9.305, 18.242], [10.128, 7.077, 21.71], [4.931, 8.828, 23.673], [4.258, 2.499, 18.125], [2.488, 5.328, 23.722], [0.858, 7.313, 17.953], [5.971, 1.865, 20.047], [8.887, 7.078, 23.301], [7.741, 8.834, 23.727], [10.244, 9.899, 18.04], [5.3, 3.728, 19.433], [5.757, 7.169, 18.036], [4.88, 7.079, 21.717], [10.183, 5.326, 23.666], [4.88, 3.578, 21.718], [2.16, 3.58, 21.905], [10.183, 8.824, 23.669], [1.04, 5.746, 15.756], [2.644, 8.575, 16.064], [5.779, 8.769, 20.126], [3.769, 5.149, 19.165], [9.232, 10.096, 19.663], [0.981, 5.265, 20.046], [7.409, 7.082, 21.917], [8.473, 1.232, 17.221], [7.622, 4.163, 16.149], [1.823, 0.614, 17.137], [8.626, 7.876, 19.179], [3.187, 0.093, 19.27], [0.727, 8.838, 20.082], [5.611, 8.1, 15.009], [2.103, 5.528, 17.691], [8.408, 4.434, 14.408], [5.503, 9.737, 13.776], [6.59, 6.043, 13.322], [2.088, 0.152, 14.561], [2.235, 6.976, 14.672], [3.353, 3.465, 15.555], [0.861, 1.256, 12.817], [10.826, 3.486, 14.889], [9.497, 8.216, 16.064], [5.711, 4.527, 15.255], [9.11, 5.206, 19.291], [4.89, 2.093, 16.136], [5.045, 10.008, 17.376], [0.982, 8.242, 13.428], [3.32, 7.969, 18.584], [6.913, 2.141, 16.334]]}, "run_times": ["melt and quench of 2 cells with the learned potential PET-MAD, 64 runs (162 atoms): 2,210 to 11,181 s each on 4 vCPUs (AMD EPYC, Intel Xeon).", "r²SCAN relaxation, 127 runs (162 atoms): 112 to 1,257 s each on 16 vCPUs (AMD EPYC, Intel Xeon).", "HSE06 single point, 4 runs (162 atoms): 539 to 985 s each on 16 vCPUs (AMD EPYC, Intel Xeon)."]}